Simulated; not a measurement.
{"formula": "Sr2Pt4In3", "space_group": "Cmce", "property": "plasma frequency and Fermi velocity", "method": {"name": "r²SCAN", "program": "The DFT code and BoltzTraP2 26.3.1", "known_error": "In our tests on 28 metals, its plasma frequencies missed the measured ones by 13% in the median and were mostly too high, most of all in the magnets Fe and FeSn, at 1.7 and 2.6 times the measured."}, "notes": ["BoltzTraP2 interpolated the bands from 1670 irreducible k-points. The sums over the Fermi surface are at 300 K, without spin–orbit coupling. The plasma frequency is Drude's, unscreened. All electrons are taken to have one mean free path λ, which isn't calculated. Correlations that make electrons heavier are left out."], "structure": {"cell": {"a": 6.081, "b": 16.688, "c": 7.661}, "sites": [["Sr", "8f", 0, 0.1004, 0.4102], ["Pt", "8e", 0.25, 0.4292, 0.25], ["Pt", "8f", 0, 0.1721, 0.019], ["In", "4a", 0, 0, 0], ["In", "8e", 0.25, 0.2639, 0.25]], "relaxed_in": "r²SCAN", "starting_structure": "a calculated one from the Alexandria database"}, "values": {"plasma_frequency_eV": 3.57, "rms_fermi_velocity_1e5_m_per_s": 5.17, "resistivity_times_mean_free_path_1e-16_ohm_m2": 21.7, "lowest_plasma_frequency_eV": 3.18, "highest_plasma_frequency_eV": 3.89, "resistivity_times_mean_free_path_along_best_axis_1e-16_ohm_m2": 18.4, "resistivity_times_mean_free_path_along_worst_axis_1e-16_ohm_m2": 26.7}, "ground_state": {"method": "r²SCAN", "program": "dft", "energy_above_hull_meV_per_atom": 30, "magnetic_order": "none"}, "notes_on_the_results": {"notes": ["The plasma frequency is 3.89 eV along c, 3.61 along b and 3.18 along a, with a root mean square of 3.57. On their own k-mesh, these sums have 0.39 states per eV and atom at the Fermi level.", "The resistivity times λ is 18.4 × 10⁻¹⁶ Ω m² along c, 21.6 along b and 26.7 along a, with a harmonic mean of 21.7."]}, "run_times": {"this_property": ["r²SCAN single point with band energies, 10 runs (18 atoms, 120 k-points): from 16 s (bands at 116 k-points) to 2.4 min (bands at 320 k-points) on 16 vCPUs, summing to 12 min.", "BoltzTraP2, band interpolation and Boltzmann transport, 5 runs (18 atoms, 7 bands): from 5 s (42 irreducible k-points) to 25 s (1,670 irreducible k-points) on 4 vCPUs (AMD EPYC), summing to 53 s.", "Together these used 3.3 vCPU-hours."]}}